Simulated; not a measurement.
{"formula": "LiPd6Si4", "space_group": "P-6m2", "property": "optical response and colour of a metal", "method": {"name": "r²SCAN", "program": "dft", "known_error": "In our tests on 21 metals, its reflectance near 633 nm missed the measured one by 4 percentage points in the median, but by 19 to 28 in copper, TiN and AuAl₂, and in an earlier test by 38 in VN."}, "notes": ["The spectrum is that of independent particles, without local fields or spin–orbit coupling. The free electrons' damping isn't calculated, but taken as 0.1 eV. The transitions between bands are smeared by 0.1 eV, and their lifetimes, which would smooth peaks and dips, are left out.", "A reflectance is a flat surface's at normal incidence, and the colour is that of its mirror reflection in daylight. They and ε are means over polarisations. The film is free-standing and has that mean ε, and the sunlight is AM1.5G. The sphere is far smaller than the wavelength, and a value for a range is a mean over photon energy. The dip is the lowest clear local minimum from 390 to 750 nm, and its place is only rough.", "The lowest plasmon is taken as the first energy at which ε₁ rises through zero with an ε₂ under 2, or under 5 if that zero is sharp. The strongest peak of energy loss can lie far higher. Over 8 eV ε₁ often grazes zero, so the plasmon can be many eV wide, and another zero could have counted. Its energy hasn't been tested against measurement."], "values": {"unscreened_plasma_energy_of_free_electrons_eV": 3.6, "least_unscreened_plasma_energy_over_polarisations_eV": 3.34, "polarisation_of_plasmon_and_onset": "along c", "lowest_plasmon_eV": 17.5, "interband_onset_eV": null, "reflectance_percent": {"450 nm": 51, "550 nm": 47, "633 nm": 50, "650 nm": 51}, "permittivity_at_633_nm": {"ε1": 0.54, "ε2": 15}, "dip_in_reflectance": {"wavelength_nm": 520, "reflectance_percent": 46}, "interband_ε2": {"0.5 eV": 56, "0.75 eV": 40, "1 eV": 48, "1.25 eV": 33, "1.5 eV": 20, "2 eV": 15, "3 eV": 15, "5 eV": 6.4}, "colour_CIELAB": {"L*": 74, "a*": 3, "b*": -3, "C*": 4}, "sunlight_absorbed_by_an_opaque_piece_percent": 42, "daylight_through_a_10_nm_film_percent": 29, "width_of_hyperbolic_range_eV": 0.0, "absorption_of_a_small_sphere_in_water_um2_per_um3": {"400 to 700 nm": 16, "700 to 1350 nm": 5.6}, "mean_interband_ε2_from_800_to_2500_nm": 38}, "structure": {"cell": {"a": 7.227, "c": 3.597}, "sites": [["Li", "1a", 0, 0, 0], ["Pd", "3j", 0.5355, 0.4645, 0], ["Pd", "3k", 0.1966, 0.8034, 0.5], ["Si", "1c", "1/3", "2/3", 0], ["Si", "3k", 0.8159, 0.1841, 0.5]], "relaxed_in": "r²SCAN", "starting_structure": "a calculated one from the Alexandria database"}, "ground_state": {"method": "r²SCAN", "program": "dft", "energy_above_hull_meV_per_atom": 0, "magnetic_order": "none"}, "notes_on_the_results": {"notes": ["The free electrons' plasma energy is 3.60 eV (3.3 across c and 4.1 along c). The plasmon is given for light polarised along c, where the crystal conducts best. That polarisation's ε₁ first rises through zero at 2.13 eV, but with an ε₂ of 9.4 that is too damped to count as a plasmon. The lowest zero that is sharp, or has little loss, is the plasmon at 17.50 eV.", "For light polarised along c, the ε₂ of the transitions between bands is already over 1 at 0.3 eV, the lowest energy that is looked at, so no onset is given. A clear window, in which it stays under 1 just above the plasmon, is looked for only where the plasmon lies under 5 eV.", "At 633 nm, by axis, ε is 2.4 + 18i across c and −3.2 + 9.3i along c.", "The absorption of a small sphere of it in water has no strong, clear peak between 0.5 and 5 eV, but rises to 71 μm² per μm³ by 5 eV. The sphere's plasmon needs ε₁ near −3.5 and a small ε₂.", "From 2.65 eV to 3.11 eV, ε₁ is negative for one polarisation and positive for another, and that is the widest of several such stretches. But to count as hyperbolic it has to be larger in size than ε₂ in both, and no such range is 0.05 eV wide. Within that stretch it comes nearest at 2.95 eV, where ε is −3.4 + 16i across c and 3.0 + 14i along c."]}, "run_times": {"this_property": ["r²SCAN single point with independent-particle optics (11 atoms, 432 k-points, 145 bands, k·p interpolation between the k-points): 2.2 min on 4 vCPUs (Intel Xeon)."]}}